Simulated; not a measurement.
{"film": "amorphous InGaZnO₄ of low density (5.53 g/cm³)", "defect": "two H in an oxygen vacancy", "method": "Plane-wave PAW DFT in VASP 6.6.1, with the potentials In_d, Ga_d_GW, Zn, O and H, at 450 eV, in a periodic amorphous cell of about 72 metal atoms, made self-consistent at the one k-point (¼, ¼, ¼). Each run begins with a rough one in PBEsol, which in a charged cell gives a BRMIX warning, as it starts from neutral atoms. Every run is a single point at a structure that r²SCAN relaxed in our DFT code, in a cell that a learned potential had quenched. A defect's structure is a minimum from a search about one site. It needn't be the lowest there, nor its charge the stable one. The cell has one defect for about 100 O, and a uniform background cancels any charge. Its O are matched to the perfect film's by the least movement, which also names any vacant site, and a distance from the defect is from the nearest of that site and its H. r²SCAN and LAK are meta-GGAs, and HSE06 is a screened hybrid. A quadrupole coupling, as NMR sees it, is C_Q = eQV_zz/h, where V_zz is the largest principal value in size of the electric field gradient at the nucleus, with the atoms at rest and no spin. η is that tensor's asymmetry, from 0 to 1, and near 1 the sign of C_Q means little. Q is 2.85783 for ²H, −25.58 for ¹⁷O, 772 for ¹¹⁵In, 107 for ⁷¹Ga and 122 for ⁶⁷Zn, in mb (Pyykkö, Mol. Phys. 116, 1328, 2018), the last good to 8%. The cores are frozen, so their polarisation is left out. The atoms described are any H, any hydroxyl's O, the nearest metal to any H on metal and, where electrons are trapped, the nearby metal or pair of metals whose spheres gain most s electrons in r²SCAN. Beside an H, those must also match the metals that hold the electrons in our DFT code. If that leaves no O or no metal, the most changed one is added, which is that within 4 Å whose 1s level the defect moves most, up or down. In, Ga and Zn count as bonded to O within 2.65, 2.35 and 2.5 Å, and to H within 2.45, 2.2 and 2.25, and H to O within 1.3.", "film's_making": "The film is modelled by 8 cubic, periodic and stoichiometric cells of 168 atoms, with no surface and no hydrogen of their own. A learned potential cooled each from a melt, at 10 K/ps from 1,900 to 700 K, in a swollen box that it then released, which left it less dense, with wider voids. r²SCAN relaxed the cells to zero pressure, though a cube keeps a shear stress of about 1 GPa, and aged them: it put a vacancy (neutral, and +2) or a proton at each O, or a hydride beside each metal atom, relaxed, undid that and relaxed again, and kept any form that was over 0.04 eV lower with no O–O or metal–metal bond. A wider search can still find lower ones. A sputtered or ALD film isn't made so, and its structure may differ.", "known_errors": "Against PySCF's r²SCAN with all electrons in 11 small molecules, the gradients at In, Ga and Zn were on average 10 to 12% too small with the usual potentials, and 2 to 4% with semicore ones, which free the next s and p shells. With either they were about 4% too small at O, and 3% too large at H. In four cells of amorphous InGaZnO₄, semicore potentials raised In's by 10%, Ga's by 9% and Zn's by 4%. No value here is corrected for that. In five defects' cells with the usual potentials, a cutoff of 600 eV or four k-points moved an element's in r²SCAN by under 1% on average. No larger cell was tried, and no second code has repeated a film.", "lab_check": "Against seven measured couplings of Zn, Ga and O in crystalline oxides and hydroxides, r²SCAN's median miss was 20%, which misses our bar of 15%, LAK's 20% and HSE06's 18%. r²SCAN's were 20 to 26% too small at three Ga, 43% at the one Zn, and up to 17% too large at three O. With semicore potentials, which we tried afterwards, its median miss was 18%. We found none at In or H, or in a film.", "series": "Quadrupole couplings: pairs of H in oxygen vacancies in amorphous InGaZnO₄ of low density (5.53 g/cm³)", "cell": {"name": "cell 1, site 111", "atoms_with_no_defect": "In24 Ga24 Zn24 O96", "side_Å": 13.11, "film's_density_g/cm³": 5.53}, "charge": "+2", "hydrogen_is": "one H on metal and a hydroxyl", "metals_about_the_vacant_site_in_the_perfect_film": "InGa2", "atoms_within_4_Å_of_the_defect_or_described_below,_by_their_numbers_in_this_cell,_xyz_in_Å": "the vacant site: 0.13 0.15 0.02; H 167: 0.00 0.00 0.00; H 168: -2.37 -0.21 -0.22; O 95: -2.51 0.08 -1.14; Ga 35: 0.59 -1.37 0.58; In 12: -0.55 0.30 -2.11; O 94: -2.34 1.57 1.35; Zn 54: -3.04 2.07 -0.38; O 122: 0.13 2.15 -1.49; Ga 29: 1.35 2.33 -0.15; O 163: -4.33 -0.44 1.43; O 125: 1.20 -1.02 -2.18; In 8: -4.65 -0.49 -1.69; O 139: -0.30 -1.58 2.21; O 134: -0.14 -2.78 -0.37; O 154: 2.41 -1.51 0.62; O 105: 2.86 1.22 -0.21; O 114: 0.64 2.65 1.54; Zn 51: 2.81 -0.55 -1.07; Ga 24: -3.47 0.74 2.56; O 99: -4.90 1.61 -0.64; O 127: 1.87 0.11 2.87; Zn 62: -4.49 -2.37 1.21; O 112: -1.08 -1.55 -3.14; Ga 36: 0.16 -2.74 -2.20; Ga 40: -1.18 2.96 1.68; O 80: -5.36 -2.13 -0.54; O 102: -2.80 -3.52 1.42; O 137: -2.74 3.10 -2.01; Zn 61: -1.71 -3.99 -0.16; O 90: -4.06 -1.79 -3.30; Ga 41: 0.80 -1.11 3.64; In 18: -5.97 0.93 1.04; Ga 33: -2.55 -2.76 -3.28", "nuclei": [{"nucleus": "²H of atom 167", "is": "an H on metal", "neighbours_(and_how_many_O_each_metal_has)": "Ga at 1.60 Å (3 O), In at 2.20 Å (5 O); nearest O at 2.62 and 2.69 Å", "C_Q_MHz": {"r²SCAN": 0.068, "LAK": 0.072, "HSE06": 0.069}, "η": {"r²SCAN": 0.15, "LAK": 0.15, "HSE06": 0.15}}, {"nucleus": "²H of atom 168", "is": "a hydroxyl's H", "neighbours_(and_how_many_O_each_metal_has)": "nearest O at 0.971 and 2.37 Å; its O has Zn at 2.19 Å (4 O), In at 2.20 Å (5 O), In at 2.28 Å (6 O)", "C_Q_MHz": {"r²SCAN": 0.287, "LAK": 0.287, "HSE06": 0.289}, "η": {"r²SCAN": 0.04, "LAK": 0.04, "HSE06": 0.04}}, {"nucleus": "¹⁷O of atom 95", "is": "a hydroxyl's O", "neighbours_(and_how_many_O_each_metal_has)": "Zn at 2.19 Å (4 O), In at 2.20 Å (5 O), In at 2.28 Å (6 O); H at 0.971 Å", "from_the_defect_Å": 0.97, "in_the_perfect_film": "Zn at 1.98 Å (4 O), In at 2.11 Å (6 O), In at 2.13 Å (6 O), Zn at 2.19 Å (5 O)", "moved_from_there_Å": 0.58, "in_the_perfect_film_in_r²SCAN": {"C_Q_MHz": -3.99, "η": 0.29}, "C_Q_MHz": {"r²SCAN": -6.0, "LAK": -6.29, "HSE06": -5.95}, "η": {"r²SCAN": 0.81, "LAK": 0.72, "HSE06": 0.86}}, {"nucleus": "⁷¹Ga of atom 35", "is": "the nearest metal to an H on metal", "neighbours": "O at 1.82, 1.85 and 1.87 Å; H at 1.60 Å; nearest metal Zn at 2.88 Å", "from_the_defect_Å": 1.6, "in_the_perfect_film": "O at 1.81, 1.83, 1.85 and 1.86 Å; nearest metal Zn at 2.85 Å", "moved_from_there_Å": 0.12, "in_the_perfect_film_in_r²SCAN": {"C_Q_MHz": 12.6, "η": 0.4}, "C_Q_MHz": {"r²SCAN": 13.8, "LAK": 13.7, "HSE06": 14.1}, "η": {"r²SCAN": 0.69, "LAK": 0.69, "HSE06": 0.73}}], "other_atoms_within_4_Å": {"columns": "the atom (and its neighbours), its distance from the defect in Å, C_Q in MHz in the perfect film in r²SCAN, the same here in r²SCAN, LAK and HSE06, and η here in r²SCAN", "rows": ["In 12 (5 O and 1 H, was 6 O) 2.20 -158 -217 -216 -229 0.53", "O 94 (Ga2Zn) 2.37 5.57 4.77 4.40 4.92 0.81", "Zn 54 (4 O) 2.38 -15.7 29.3 30.2 30.1 0.58", "O 122 (InGaZn) 2.50 4.62 5.56 5.10 5.82 0.50", "Ga 29 (4 O) 2.51 14.0 18.1 18.1 18.7 0.20", "O 163 (InGaZn) 2.56 4.56 4.25 3.96 4.43 0.09", "O 125 (InGaZn2) 2.69 -1.01 1.24 1.23 1.30 0.78", "In 8 (6 O) 2.72 -169 182 180 193 0.56", "O 139 (Ga3) 2.73 4.99 4.86 4.49 5.08 0.16", "O 134 (Ga2Zn) 2.81 4.78 4.79 4.44 5.02 0.31", "O 154 (InGaZn) 2.88 -3.86 -4.40 -4.20 -4.59 0.69", "O 105 (InGaZn, was In2GaZn) 2.94 2.92 4.16 3.79 4.40 0.33", "O 114 (InGa2) 2.97 4.22 3.81 3.55 3.96 0.66", "Zn 51 (4 O) 2.98 -14.0 -14.5 -14.6 -15.2 0.44", "Ga 24 (4 O) 3.14 12.4 -13.0 -13.0 -13.6 0.54", "O 99 (In3Zn) 3.14 2.55 1.69 1.46 1.80 0.85", "O 127 (In2Ga) 3.34 4.54 4.42 4.07 4.64 0.65", "Zn 62 (4 O) 3.35 12.7 -11.4 -11.5 -11.9 0.71", "O 112 (InGa2Zn) 3.46 2.32 2.27 2.09 2.39 0.33", "Ga 36 (5 O) 3.52 -20.7 -25.0 -25.2 -26.1 0.46", "Ga 40 (4 O) 3.52 12.7 12.8 12.7 13.3 0.58", "O 80 (In2Zn) 3.57 5.77 5.89 5.58 6.04 0.31", "O 102 (GaZn3) 3.72 -1.25 -1.18 -1.13 -1.30 0.66", "O 137 (GaZn3) 3.78 -2.42 -1.90 -1.87 -1.98 0.53", "Zn 61 (4 O) 3.84 25.7 26.9 27.4 27.2 0.06", "O 90 (InGaZn) 3.85 5.53 5.69 5.24 5.86 0.81", "Ga 41 (4 O) 3.88 -10.6 -10.3 -10.3 -10.7 0.53", "In 18 (5 O) 3.98 228 -203 -202 -217 0.98", "Ga 33 (4 O) 3.98 -22.5 -23.8 -23.9 -25.0 0.61"]}, "run_times": ["r²SCAN ground state, with core levels and field gradients, in VASP, 2 runs (168 to 169 atoms): 578 to 1,008 s each on 16 vCPUs (AMD EPYC, Intel Xeon).", "LAK ground state, with core levels and field gradients, in VASP (169 atoms): 917 s on 16 vCPUs (AMD EPYC).", "HSE06 ground state, with core levels and field gradients, in VASP (169 atoms): 2,775 s on 16 vCPUs (Intel Xeon)."]}